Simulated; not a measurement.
{"formula": "CaMgS2", "space_group": "R-3m", "property": "effective masses", "method": {"name": "r²SCAN without spin–orbit coupling or phonons, as the bare bands' conductivity masses, averaged over each edge's carriers at 300 K", "program": "The DFT code and BoltzTraP2 26.3.1", "known_error": "In our tests against HSE06 with spin–orbit coupling, r²SCAN's mean masses were 8% off for the electrons of 12 semiconductors and 13% off for the holes of nine, which were mostly too light."}, "notes": ["A carrier's mass is the harmonic mean over directions.", "The distance to the next band is the least at one k-point, among the states within 0.1 eV of the edge.", "Coordinates of k are in the reciprocal axes of the conventional cell.", "The remaining notes are on the crystal's structure and ground state.", "The gap in r²SCAN is typically 20 to 30% too narrow, by our tests."], "structure": {"cell": {"a": 3.855, "c": 18.884}, "sites": [["Ca", "3a", 0, 0, 0], ["Mg", "3b", 0, 0, 0.5], ["S", "6c", 0, 0, 0.2431]], "relaxed_in": "r²SCAN", "starting_structure": "a calculated one from the Materials Project"}, "values": {"electron_mass_mₑ": 0.46, "electron_masses_by_direction_mₑ": {"in the ab plane": 0.46, "along c": 0.48}, "electron_density_of_states_mass_mₑ": 1.1, "effective_density_of_conduction_states_at_300_K_per_cm3": 3e+19, "conduction_bottom_at": "zone-boundary point k = (0, 0.5, 1)", "distance_to_the_next_conduction_band_eV": 1.5, "hole_mass_mₑ": 0.78, "hole_masses_by_direction_mₑ": {"in the ab plane": 1.4, "along c": 0.42}, "hole_density_of_states_mass_mₑ": 0.87, "effective_density_of_valence_states_at_300_K_per_cm3": 2e+19, "valence_top_at": "Γ", "distance_to_the_next_valence_band_eV": 0.04}, "ground_state": {"method": "r²SCAN", "program": "dft", "energy_above_hull_meV_per_atom": 28, "magnetic_order": "none"}, "run_times": {"this_property": ["r²SCAN single point with band energies, 5 runs (4 atoms, 108 k-points): from 6 s (bands at 88 k-points) to 9 s (bands at 320 k-points) on 4 vCPUs (AMD EPYC), summing to 39 s.", "BoltzTraP2, band interpolation and Boltzmann transport (4 atoms, 4 bands, 477 irreducible k-points): 12 s on 4 vCPUs (AMD EPYC).", "Together these used 3.4 vCPU-minutes."]}}